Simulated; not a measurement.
{"material": "In(101) on B-ended TiB₂(0001) (aluminium diboride structure)", "family": "metal films on borides", "design": {"metal": "In(101)", "substrate": "TiB2(0001):B"}, "interface": "In(101) on B-ended TiB₂(0001) (aluminium diboride structure)", "metal_structure": "body-centred tetragonal", "model": "A clean film on a clean face, at 0 K. It is strained to a common cell with at least six of its atoms to a layer, and never to a smaller one or a multiple of that, even where the two lattices match, so it usually meets the face at many different sites. The work of adhesion is the work to part them, or twice the metal's surface energy if that is less. The contact angle follows from it by the Young–Dupré equation.", "method": "r²SCAN+rVV10 with PAW at 450 eV, in the DFT code. The learned potential PET-MAD searched for the face's reconstruction and the film's placing, and DFT relaxed the lowest that it found, with the ceramic's lower half held and the film's outer layers rigid. There is no dipole correction. Each material's crystal and surface energy, and an insulator's band edges, were calculated once beforehand, and aren't among this design's timed runs.", "check_against_measurements": {"summary": "The work of adhesion was compared with published wetting, mostly read at second hand (Samsonov 1973, Passerone 2006 and 2007, and others). Nearly all is of liquid drops, whose works were divided by 0.78, the median ratio of the liquids' measured tensions to the calculated surface energies. On 18 pairs, changes were 1.21 J/m² off, against 1.36 for predicting none. All 18 were calculated to wet fully, though 13 were measured at over 90°, perhaps on oxidised faces. Each value is then twice the metal's surface energy, whatever the substrate. With one disputed pair, Cu on TiB₂, the method is no better than predicting no change. The height is unchecked. Those pairs are all on TiB₂, ZrB₂ and HfB₂, so the other borides are unchecked, as are films of Sb, Bi and compounds.", "properties": {"work of adhesion": {"bar": "missed, with an error in a change of 1.21 J/m² where at most 0.45 was allowed, and 55% of signs right where 80% were needed", "least_change_taken_as_resolved": "1.3 J/m²"}}}, "known_limit": "The work to part is the strained film's, while the metal's surface energy is the unstrained one. The contact angle, the cap on the work of adhesion and any interface energy therefore mix the two, and may be biased where the strain changes the film's area by over 5%, as it does in this cell. The size of that bias wasn't calculated.", "caution": "Some of these results are doubtful; see the notes after them.", "work_of_adhesion_J_per_m2": 1.03, "work_to_part_J_per_m2": 2.3, "work_to_part_before_sides_relax_J_per_m2": 2.43, "work_to_part_by_PET_MAD_J_per_m2": 1.41, "given_back_as_sides_relax_J_per_m2": {"film": 0.08, "ceramic": 0.06}, "contact_angle_degrees": 0, "metal_surface_energy_J_per_m2": 0.52, "ceramic_surface_energy_mean_of_both_faces_J_per_m2": 4.68, "first_layer_above_highest_ceramic_atom_angstrom": 2.21, "first_layer_to_nearest_ceramic_atom": {"In–Ti": {"least_angstrom": 3.59, "mean_angstrom": 3.97, "film_atoms": 7, "film_atoms_near_the_least": 3, "near_means_within_angstrom": 0.35}, "In–B": {"least_angstrom": 2.38, "mean_angstrom": 2.47, "film_atoms": 7, "film_atoms_near_the_least": 7, "near_means_within_angstrom": 0.35}}, "in_the_top_angstrom_of_a_cell_of_the_bare_face": "2 B", "area_angstrom2": 71.2, "film_principal_strains": [0.0616, 0.0087], "angle_as_laid_between_film_shortest_in_plane_bond_and_face_shortest_repeat_degrees": 19.1, "k_mesh": [3, 3, 1], "structure_relaxed_by_PET_MAD": {"cell_angstrom": [[9.068, 0.0, 0.0], [-4.534, 7.853, 0.0], [0.0, 0.0, 29.07]], "elements": ["Ti", "Ti", "Ti", "Ti", "Ti", "Ti", "Ti", "Ti", "Ti", "B", "B", "B", "B", "B", "B", "B", "B", "B", "B", "B", "B", "B", "B", "B", "B", "B", "B", "Ti", "Ti", "Ti", "Ti", "Ti", "Ti", "Ti", "Ti", "Ti", "B", "B", "B", "B", "B", "B", "B", "B", "B", "B", "B", "B", "B", "B", "B", "B", "B", "B", "Ti", "Ti", "Ti", "Ti", "Ti", "Ti", "Ti", "Ti", "Ti", "B", "B", "B", "B", "B", "B", "B", "B", "B", "B", "B", "B", "B", "B", "B", "B", "B", "B", "In", "In", "In", "In", "In", "In", "In", "In", "In", "In", "In", "In", "In", "In", "In", "In", "In", "In", "In", "In", "In", "In", "In", "In", "In", "In", "In", "In"], "positions_angstrom": [[0.0, 0.0, 5.5], [-1.511, 2.618, 5.5], [-3.022, 5.235, 5.5], [3.023, 0.0, 5.5], [1.512, 2.618, 5.5], [0.0, 5.235, 5.5], [6.045, 0.0, 5.5], [4.534, 2.618, 5.5], [3.023, 5.235, 5.5], [0.0, 1.745, 7.03], [-1.511, 4.363, 7.03], [-3.022, 6.98, 7.03], [3.023, 1.745, 7.03], [1.511, 4.363, 7.03], [0.0, 6.98, 7.03], [6.045, 1.745, 7.03], [4.534, 4.363, 7.03], [3.023, 6.98, 7.03], [1.511, 0.873, 7.03], [0.0, 3.49, 7.03], [-1.511, 6.108, 7.03], [4.534, 0.873, 7.03], [3.023, 3.49, 7.03], [1.511, 6.108, 7.03], [7.556, 0.873, 7.03], [6.045, 3.49, 7.03], [4.534, 6.108, 7.03], [0.0, 0.0, 8.648], [-1.511, 2.618, 8.648], [-3.022, 5.235, 8.648], [3.022, 0.0, 8.648], [1.511, 2.618, 8.648], [0.0, 5.235, 8.648], [6.045, 0.0, 8.648], [4.534, 2.618, 8.648], [3.022, 5.235, 8.648], [-0.002, 1.746, 10.254], [-1.511, 4.361, 10.263], [-3.021, 6.976, 10.254], [3.027, 1.746, 10.254], [1.512, 4.364, 10.256], [0.003, 6.979, 10.256], [6.046, 1.746, 10.263], [4.536, 4.361, 10.263], [3.022, 6.978, 10.256], [1.512, 0.873, 10.246], [-0.001, 3.493, 10.258], [-1.509, 6.105, 10.257], [4.538, 0.873, 10.258], [3.025, 3.493, 10.257], [1.512, 6.108, 10.263], [7.554, 0.873, 10.258], [6.046, 3.49, 10.265], [4.534, 6.105, 10.258], [0.007, 0.001, 11.865], [-1.507, 2.614, 11.906], [-3.02, 5.238, 11.906], [3.021, 0.003, 11.865], [1.512, 2.612, 11.865], [0.0, 5.234, 11.906], [6.047, 0.001, 11.906], [4.532, 2.616, 11.907], [3.026, 5.233, 11.907], [-0.0, 1.745, 13.449], [-1.514, 4.359, 13.446], [-3.019, 6.979, 13.45], [3.026, 1.748, 13.452], [1.513, 4.367, 13.422], [0.007, 6.978, 13.423], [6.047, 1.751, 13.447], [4.542, 4.362, 13.449], [3.021, 6.977, 13.42], [1.514, 0.873, 13.412], [0.001, 3.492, 13.454], [-1.506, 6.109, 13.456], [4.539, 0.872, 13.46], [3.022, 3.491, 13.457], [1.514, 6.107, 13.471], [7.559, 0.869, 13.454], [6.048, 3.49, 13.453], [4.536, 6.106, 13.458], [1.47, 2.784, 15.385], [4.351, 4.343, 15.814], [1.498, 6.111, 15.88], [-1.351, 7.792, 15.384], [-1.442, 4.507, 15.807], [4.402, 7.728, 15.385], [6.125, 1.586, 15.807], [-1.01, 2.985, 18.35], [2.134, 4.177, 18.298], [-0.455, 6.556, 18.308], [-2.981, 8.736, 17.985], [5.517, 5.458, 18.346], [2.944, 7.605, 18.28], [4.641, 2.027, 18.367], [-0.432, 1.232, 20.871], [2.806, 2.354, 20.871], [0.215, 4.598, 20.871], [-2.376, 6.842, 20.871], [6.044, 3.476, 20.871], [3.454, 5.72, 20.871], [0.863, 7.963, 20.871], [0.8, 2.91, 23.57], [4.038, 4.032, 23.57], [1.448, 6.275, 23.57], [-1.143, 8.519, 23.57], [-1.791, 5.153, 23.57], [4.686, 7.397, 23.57], [6.629, 1.788, 23.57]]}, "structure_relaxed_by_DFT": {"cell_angstrom": [[9.068, 0.0, 0.0], [-4.534, 7.853, 0.0], [0.0, 0.0, 29.07]], "elements": ["Ti", "Ti", "Ti", "Ti", "Ti", "Ti", "Ti", "Ti", "Ti", "B", "B", "B", "B", "B", "B", "B", "B", "B", "B", "B", "B", "B", "B", "B", "B", "B", "B", "Ti", "Ti", "Ti", "Ti", "Ti", "Ti", "Ti", "Ti", "Ti", "B", "B", "B", "B", "B", "B", "B", "B", "B", "B", "B", "B", "B", "B", "B", "B", "B", "B", "Ti", "Ti", "Ti", "Ti", "Ti", "Ti", "Ti", "Ti", "Ti", "B", "B", "B", "B", "B", "B", "B", "B", "B", "B", "B", "B", "B", "B", "B", "B", "B", "B", "In", "In", "In", "In", "In", "In", "In", "In", "In", "In", "In", "In", "In", "In", "In", "In", "In", "In", "In", "In", "In", "In", "In", "In", "In", "In", "In", "In"], "positions_angstrom": [[0.0, 0.0, 5.5], [-1.511, 2.618, 5.5], [-3.022, 5.235, 5.5], [3.023, 0.0, 5.5], [1.512, 2.618, 5.5], [0.0, 5.235, 5.5], [6.045, 0.0, 5.5], [4.534, 2.618, 5.5], [3.023, 5.235, 5.5], [0.0, 1.745, 7.03], [-1.511, 4.363, 7.03], [-3.022, 6.98, 7.03], [3.023, 1.745, 7.03], [1.511, 4.363, 7.03], [0.0, 6.98, 7.03], [6.045, 1.745, 7.03], [4.534, 4.363, 7.03], [3.023, 6.98, 7.03], [1.511, 0.873, 7.03], [0.0, 3.49, 7.03], [-1.511, 6.108, 7.03], [4.534, 0.873, 7.03], [3.023, 3.49, 7.03], [1.511, 6.108, 7.03], [7.556, 0.873, 7.03], [6.045, 3.49, 7.03], [4.534, 6.108, 7.03], [0.0, 0.0, 8.648], [-1.511, 2.618, 8.648], [-3.022, 5.235, 8.648], [3.022, 0.0, 8.648], [1.511, 2.618, 8.648], [0.0, 5.235, 8.648], [6.045, 0.0, 8.648], [4.534, 2.618, 8.648], [3.022, 5.235, 8.648], [-0.004, 1.746, 10.253], [-1.514, 4.362, 10.263], [-3.023, 6.976, 10.254], [3.025, 1.746, 10.254], [1.511, 4.364, 10.258], [0.001, 6.979, 10.258], [6.045, 1.747, 10.263], [4.535, 4.361, 10.263], [3.021, 6.979, 10.258], [1.511, 0.872, 10.25], [-0.002, 3.492, 10.259], [-1.511, 6.105, 10.26], [4.536, 0.873, 10.259], [3.024, 3.492, 10.259], [1.511, 6.107, 10.264], [7.553, 0.872, 10.26], [6.045, 3.49, 10.266], [4.532, 6.104, 10.259], [0.006, 0.0, 11.847], [-1.507, 2.613, 11.9], [-3.022, 5.24, 11.901], [3.016, 0.005, 11.846], [1.507, 2.609, 11.846], [-0.004, 5.233, 11.896], [6.045, 0.003, 11.896], [4.527, 2.615, 11.9], [3.025, 5.233, 11.896], [0.003, 1.738, 13.434], [-1.516, 4.362, 13.442], [-3.021, 6.986, 13.434], [3.014, 1.744, 13.434], [1.51, 4.36, 13.407], [-0.003, 6.98, 13.406], [6.046, 1.746, 13.442], [4.533, 4.358, 13.444], [3.023, 6.98, 13.408], [1.51, 0.871, 13.393], [0.003, 3.487, 13.437], [-1.51, 6.115, 13.443], [4.529, 0.869, 13.434], [3.012, 3.487, 13.441], [1.51, 6.107, 13.447], [7.561, 0.865, 13.443], [6.044, 3.489, 13.441], [4.532, 6.111, 13.436], [1.462, 2.796, 15.433], [4.358, 4.429, 15.821], [1.527, 6.114, 15.872], [-1.327, 7.801, 15.434], [-1.372, 4.476, 15.817], [4.405, 7.716, 15.438], [6.086, 1.563, 15.819], [-1.078, 2.928, 18.334], [2.153, 4.191, 18.298], [-0.438, 6.484, 18.297], [-2.998, 8.708, 18.077], [5.565, 5.418, 18.343], [2.85, 7.591, 18.315], [4.618, 2.09, 18.336], [-0.424, 1.245, 20.814], [2.814, 2.367, 20.814], [0.223, 4.611, 20.814], [-2.368, 6.854, 20.814], [6.052, 3.489, 20.814], [3.462, 5.732, 20.814], [0.871, 7.976, 20.814], [0.808, 2.923, 23.514], [4.046, 4.044, 23.514], [1.456, 6.288, 23.514], [-1.135, 8.532, 23.514], [-1.783, 5.166, 23.514], [4.694, 7.41, 23.514], [6.637, 1.801, 23.514]]}, "work_of_adhesion_is_capped": "The calculated work to part is larger than the metal's own work of cohesion, so the work of adhesion is the latter. The work to part is the interface's, and a margin of under about 0.1 J/m² doesn't settle which would break first.", "notes_on_the_results": {"warnings": ["The first layer's atoms have moved sideways against one another by 0.6 Å in rms, so that layer has turned or rearranged under the rest of the film, and the results are for that structure. In PET-MAD this placing takes 1.41 J/m² to part, against a median of 1.38 for all 16."]}, "run_times": ["search of a film's placings with PET-MAD (109 atoms): 58 s on 16 vCPUs (AMD EPYC).", "r²SCAN+rVV10 relaxation of a slab, 5 runs (28 to 109 atoms): 51 to 173 s each on 16 vCPUs (AMD EPYC)."]}